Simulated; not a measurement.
{"formula": "Pb2Te3", "space_group": "C2/c", "property": "lattice thermal conductivity", "of": {"temperature_K": 300}, "method": {"name": "the phonons' Boltzmann equation with three-phonon, four-phonon and isotope scattering, and wave-like tunnelling between branches, on forces from r²SCAN+rVV10", "program": "The DFT code, phono3py 4.13 and FourPhonon 1.3, with our own scripts for the force constants", "known_error": "In our tests near 300 K, some in PBEsol, crystals that were too anharmonic for this method or had imaginary modes came out at 0.3 to 4 times the measured value."}, "notes": ["An element's sites are numbered in the order in which the structure lists them.", "Wavevectors q are in the reciprocal axes of the conventional cell.", "The vibrations are calculated without spin–orbit coupling, which can shift them with such heavy atoms.", "The remaining notes are on the crystal's structure and ground state.", "The ground state's two gaps alone don't show whether spin–orbit coupling has inverted the bands.", "Without spin–orbit coupling, the gap in r²SCAN+rVV10 of a compound of Pb, Bi or Po can be far wider than the real one, as it is in PbTe and Bi₂Te₃.", "With spin–orbit coupling a gap in r²SCAN+rVV10 is usually too narrow, unless the bands are inverted, so it needn't be nearer the real one than the gap without."], "caution": "Some of these results are doubtful; see the notes after them.", "structure": {"cell": {"a": 10.851, "b": 6.929, "c": 9.531, "beta": 108.24}, "sites": [["Pb", "8f", 0.1175, 0.1962, 0.1204], ["Te", "4e", 0, 0.8515, 0.25], ["Te", "8f", 0.166, 0.4003, 0.4332]], "relaxed_in": "r²SCAN+rVV10", "starting_structure": "a calculated one from the Alexandria database"}, "values": {"conductivity_W_per_m_K": null}, "ground_state": {"method": "r²SCAN+rVV10", "program": "dft", "energy_above_hull_meV_per_atom": 78, "magnetic_order": "none"}, "notes_on_the_results": {"notes": ["The conductivity isn't settled, since at 300 K the calculated widths of its phonons are on average 11.1% of their frequencies, and we trust this perturbation theory only up to 8%. The fitted force constants give no imaginary phonon.", "The solution itself came to 0.38 W/(m K), as a mean over directions. That and the figures below may be far off, and count as no values. In our tests, crystals that were too anharmonic mostly came out at 0.4 to 0.9 times their measured conductivities, but CuI at 4 times. The force constants were fitted to the forces in 142 randomly displaced supercells, with Born charges found by perturbation theory with r²SCAN.", "By direction, the solution came to 0.40 W/(m K) along a, 0.36 along b and 0.42 along c, and its principal values are 0.34, 0.36 and 0.45. The lowest lies 28° from the normal to b and c.", "The heat capacity is 1.20 MJ/(m³ K). In displacements as large as classical thermal motion's, the cubic forces are 27% of the harmonic ones. The strongest bonds set that figure, which says little of a loosely held atom. Over all the modes, most of which carry little heat, the phonons' widths are on average 11.1% of their frequencies. Four-phonon collisions make 13% of the scattering of those that carry the heat.", "Half of the heat is carried by phonons below 23 cm⁻¹, and nine tenths below 77, in a spectrum that reaches 165 and whose widest gap runs from 114 to 157. Half is carried by free paths of over 2.1 nm, in modes that hold 3.6% of the heat capacity. Half is carried by phonons that are faster than 0.99 km/s, and half by those that live longer than 2.1 ps. These medians follow whichever modes still carry the heat, so more scattering can raise them.", "By frequency, in steps of 10 cm⁻¹ from zero, the shares of the heat are 15, 30, 16, 11, 7, 6, 4, 3 and 4%, with 5% above 90. By branch, counted from the lowest at each wavevector, the first 6 carry 25, 15, 15, 6, 5 and 2%, and the other 24 together 31%.", "These are the 8 modes with the largest shares of the heat on this mesh of 882 wavevectors, each with its number of equivalent wavevectors, its frequency, speed and lifetime, and their joint share: branch 1 at q = (1/7, 0, 0), ×2, 6 cm⁻¹, 1.5 km/s, 65 ps, 3.1%; branch 1 at q = (0, 0, 1/7), ×2, 7 cm⁻¹, 1.4 km/s, 62 ps, 2.9%; branch 3 at q = (0, 1/9, 0), ×2, 12 cm⁻¹, 2.2 km/s, 13 ps, 1.7%; branch 3 at q = (0, 0, 1/7), ×2, 13 cm⁻¹, 2.5 km/s, 11 ps, 1.6%; branch 2 at q = (0, 0, 1/7), ×2, 8 cm⁻¹, 1.5 km/s, 30 ps, 1.5%; branch 3 at q = (1/7, 0, −1/7), ×2, 15 cm⁻¹, 2.3 km/s, 12 ps, 1.3%; branch 3 at q = (1/7, 0, 0), ×2, 10 cm⁻¹, 2.2 km/s, 13 ps, 1.3%; branch 1 at q = (0, 1/9, 0), ×2, 8 cm⁻¹, 1.3 km/s, 28 ps, 1.2%. The modes nearest Γ also stand for the longer waves that the mesh misses, so their shares, and those of the lowest frequencies, depend on the mesh.", "It would be 9% higher without four-phonon scattering, the same with one isotope of each element, and 1% lower by relaxation times, which treat every collision as resisting the flow. Tunnelling between modes gives 43% of it, or 0.16 W/(m K), which is left out of the shares of the heat above. Our own correction for the longest sound waves, which phono3py's mesh samples poorly, gives 6% of the conductivity. In grains of 100 nm, whose walls scatter every phonon, it is 0.36 W/(m K), or 95% as much. That includes 0.16 W/(m K) of tunnelling, which was calculated again with the walls' scattering added to the modes' widths. Of the heat in those grains, tunnelling aside, half is carried below 26 cm⁻¹ and nine tenths below 80, and the lowest three branches carry 51%. With tunnelling, the conductivity within such a grain is 0.38 W/(m K) along a, 0.35 along b and 0.39 along c. Tunnelling isn't calculated again for the mean values without four-phonon scattering and with one isotope of each element, but is held at 0.16 W/(m K).", "By the fitted force constants, the lowest optical mode at Γ is 19 cm⁻¹, with 74% of its kinetic energy on Te (64% on Te2) and 26% on Pb; and the lowest mode of the waves that double the cell, at q = (1/2, 1/2, 1/2), is 5 cm⁻¹, with 56% of its kinetic energy on Pb and 44% on Te (31% on Te2 and 14% on Te1). Under 40 cm⁻¹ the fit can be off by tens of cm⁻¹, and can hide a weak instability. A mode can be low because its atoms are heavy, so these shares needn't show which atom is held most loosely.", "At 300 K its phonons are strongly damped. Heat then also shifts their frequencies, which is left out, and can change the value by a third or more.", "In its harmonic spectrum, by frozen waves, a mode at Γ or on the zone's boundary is too soft, beside the calculation's noise, to be sure of its frequency or that it's real."]}, "run_times": {"this_property": ["Drawing of randomly displaced supercells: 2 s on 4 vCPUs (AMD EPYC).", "r²SCAN+rVV10 single point, 146 runs: from 9 s (30 atoms, 2×2×2 k-mesh) to 65 s (50 atoms, 18 k-points) on 16 vCPUs, summing to 66 min.", "r²SCAN DFPT permittivity and Born charges with their ground state (10 atoms, 120 k-points, further k-points of its own for the field's response): 2.4 min on 16 vCPUs (AMD EPYC).", "phono3py and FourPhonon, phonon Boltzmann transport with three-phonon scattering and randomly sampled four-phonon processes, after a fit of force constants to given forces (10 atoms, 882 three-phonon q-points): 4.5 min on 16 vCPUs (Intel Xeon).", "Together these used 19 vCPU-hours."]}}